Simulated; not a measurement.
{"formula": "Pt4Ag7", "space_group": "Cm", "property": "electric field gradients and quadrupole couplings", "method": {"name": "r²SCAN", "program": "dft", "known_error": "In our tests on 74 crystals, 83 quadrupole couplings of various elements lay typically 10% from the measured ones, and within 25% four times in five, though small ones can be far off."}, "notes": ["Spin–orbit coupling is left out, which can move the gradients at and beside Pt. In our tests it moved some heavy elements' by next to nothing, and Bi's in Bi₂Se₃ by over half."], "caution": "Some of these results are doubtful; see the notes after them.", "structure": {"cell": {"a": 12.537, "b": 2.82, "c": 11.822, "beta": 120.39}, "sites": [["Pt", "2a", 0, 0, 0], ["Pt", "2a", 0.0861, 0, 0.6357], ["Pt", "2a", 0.1752, 0, 0.2727], ["Pt", "2a", 0.7175, 0, 0.0966], ["Ag", "2a", 0.2723, 0, 0.9181], ["Ag", "2a", 0.3608, 0, 0.5472], ["Ag", "2a", 0.448, 0, 0.1812], ["Ag", "2a", 0.5422, 0, 0.8176], ["Ag", "2a", 0.6325, 0, 0.4551], ["Ag", "2a", 0.8113, 0, 0.7321], ["Ag", "2a", 0.9021, 0, 0.3636]], "relaxed_in": "r²SCAN", "starting_structure": "a calculated one from the Alexandria database"}, "values": {"sites": null}, "ground_state": {"method": "r²SCAN", "program": "dft", "energy_above_hull_meV_per_atom": 36, "magnetic_order": "none"}, "notes_on_the_results": {"notes": ["The gradients are for atoms at rest. Vzz is the tensor's principal value of largest size, in 10²¹ V/m², and η its asymmetry. A site's number counts its element's sites in the structure's order. None is given as a value, since a gradient at Pt didn't settle.", "At Pt1, Vzz = +2.99 at 60° to its shortest bond (to Pt) and η = 0.60. A coarser mesh of k-points changes it by 15%.", "At Pt2, Vzz = −6.38 along b (towards a neighbouring Pt) and η = 0.43. A coarser mesh of k-points changes it by 8%.", "At Pt3, Vzz = +4.48 at 74° to its shortest bond (to Pt) and η = 0.27. A coarser mesh of k-points changes it by 7%.", "The gradient at Pt4 didn't settle, since its Vzz of about +1.04 changes by 0.70 on a coarser mesh of k-points.", "By Löwdin's projections, Pt1's d orbitals hold 9.19 electrons, and dxy + dx²−y² − (dxz + dyz)/2 − dz² is −0.10, with z along the axis of Vzz; Pt2's d orbitals hold 9.28 electrons, and dxy + dx²−y² − (dxz + dyz)/2 − dz² is +0.09, with z along the axis of Vzz; Pt3's d orbitals hold 9.19 electrons, and dxy + dx²−y² − (dxz + dyz)/2 − dz² is −0.11, with z along the axis of Vzz. These counts move charge from anions to cations, so they compare only between sites with like neighbours, and to about 0.03 electron. A positive imbalance makes Vzz more positive, but uneven p orbitals, which aren't counted, often outweigh it.", "Vzz at other sites: Ag1 −1.95 (with η = 0.81, so of unsure sign), Ag2 −4.73, Ag3 −4.05, Ag4 −5.24, Ag5 −6.04 (with η = 0.86, so of unsure sign), Ag6 −4.55, Ag7 −4.40.", "At another element's site that isn't called unsure, a coarser mesh of k-points may change the gradient by up to a quarter, or by 0.04 × 10²¹ V/m² where it is small."]}, "run_times": {"this_property": ["r²SCAN single point with electric field gradients, 2 runs (11 atoms, 800 eV cutoff): 77 s (576 k-points) and 2.6 min (1,200 k-points) on 16 vCPUs (AMD EPYC).", "r²SCAN single point (11 atoms, 576 k-points): 36 s on 16 vCPUs (AMD EPYC).", "Together these used 71 vCPU-minutes."]}}